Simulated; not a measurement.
{"formula": "FeU3(PO4)6", "space_group": "R3", "property": "magnetic ground state among collinear orders", "method": {"name": "r²SCAN+U (U = 2.5 eV on Fe and 1 eV on uranium)", "program": "dft", "known_error": "On oxides and halides with a U in our tests, it told rightly whether a magnet has a net moment or is an antiferromagnet in 158 of 184, missed measured ordered moments by 0.3 μB on average, and gave an order to 10 of 11 that really have none."}, "notes": ["The moments are spins alone, and a site's is that within a sphere whose radius is about 0.4 of its atom's shortest bond.", "A label such as U1 counts that element's sites, in the structure's order.", "The values with spin–orbit coupling rest on a further run, with no atom moved and the spins started along c. All the others leave it out. A small change in an actinide's spin doesn't show that the coupling matters little.", "The moments on uranium are the spins alone, without the orbital moment, which opposes the spin and is usually as large or larger. The real moments on uranium, and their order, may be quite different, or they may vanish.", "In our tests on oxides, the gap in r²SCAN with a U missed measured ones by 0.5 eV on average, and was about as often too wide as too narrow.", "With spin–orbit coupling a gap in r²SCAN+U is usually too narrow, so it needn't be nearer the real one than the gap without."], "caution": "Some of these results are doubtful; see the notes after them.", "values": {"magnetic_order": "ferromagnetic", "kind_of_order_is_decided_in_this_method": true, "net_moment_μB_per_formula_unit": 8.0, "magnetisation_T": 0.17, "site_moments_μB": {"Fe": 4.13, "U1": 0.89, "U2": 0.9, "U3": 0.89, "O3": 0.05, "O8": 0.06}, "with_spin_orbit": {"sizes_of_spin_moments_μB": {"Fe": 4.12, "U": 0.82}, "net_spin_moment_μB_per_formula_unit": 7.79}, "without_it_on_the_same_k_points": {"sizes_of_spin_moments_μB": {"Fe": 4.13, "U": 0.89}, "net_spin_moment_μB_per_formula_unit": 8.0}, "list_of_orders": [{"order": "parallel spins", "energy_meV_per_magnetic_atom": 0}, {"order": "spins opposed in none of the U2–U3 pairs at 4.94 Å, all of the Fe–U1 pairs at 4.97 Å and 1/3 of the Fe–U3 pairs at 5.30 Å", "energy_meV_per_magnetic_atom": 0.8}, {"order": "spins opposed in none of the U2–U3 pairs at 4.94 Å, none of the Fe–U1 pairs at 4.97 Å and 1/3 of the Fe–U3 pairs at 5.30 Å", "energy_meV_per_magnetic_atom": 0.9}, {"order": "spins opposed in all of the U2–U3 pairs at 4.94 Å, none of the Fe–U1 pairs at 4.97 Å and 1/3 of the Fe–U3 pairs at 5.30 Å", "energy_meV_per_magnetic_atom": 1.1}, {"order": "Fe opposed to U (spins opposed in none of the U2–U3 pairs at 4.94 Å, all of the Fe–U1 pairs at 4.97 Å and all of the Fe–U3 pairs at 5.30 Å)", "energy_meV_per_magnetic_atom": 2.8}]}, "structure": {"cell": {"a": 9.007, "c": 23.325}, "sites": [["Fe", "3a", 0, 0, 0.0017], ["U", "3a", 0, 0, 0.2147], ["U", "3a", 0, 0, 0.5009], ["U", "3a", 0, 0, 0.7126], ["P", "9b", 0.0097, 0.2794, 0.1022], ["P", "9b", 0.0202, 0.7171, 0.608], ["O", "9b", 0.0043, 0.8018, 0.2649], ["O", "9b", 0.0402, 0.2199, 0.7612], ["O", "9b", 0.0476, 0.2007, 0.0519], ["O", "9b", 0.0376, 0.826, 0.5539], ["O", "9b", 0.1595, 0.6971, 0.325], ["O", "9b", 0.1552, 0.4718, 0.8254], ["O", "9b", 0.1608, 0.4623, 0.1129], ["O", "9b", 0.1829, 0.7162, 0.6189]], "relaxed_in": "r²SCAN+U (U = 2.5 eV on Fe and 1 eV on uranium)", "starting_structure": "a guess, made by putting other elements into another crystal's structure, and relaxing or resizing it with learned potentials"}, "ground_state": {"method": "r²SCAN+U", "program": "dft", "energy_above_hull_meV_per_atom": 0}, "notes_on_the_results": {"notes": ["By their coarse meshes of k-points, the list's energies can be several meV off.", "This is the lowest state found from 12 collinear starts. The list's distances and energies, per Fe or U atom, are from rougher runs with fewer k-points, on the structure relaxed from parallel spins. With the full k-points, and relaxed only where that promised a gain, the best other state lies 0.8 meV per Fe or U atom higher. The list leaves out further states, from +0.9 up.", "The electrons with a U may settle in several states, and this is the lowest that a search found in this cell."]}}